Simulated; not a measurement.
{"formula": "CuCo2Fe3(PO4)6", "space_group": "R3", "property": "magnetic ground state among collinear orders", "method": {"name": "r²SCAN+U (U = 2.3 eV on Co and 2.5 eV on Fe)", "program": "dft", "known_error": "On oxides and halides with a U in our tests, it told rightly whether a magnet has a net moment or is an antiferromagnet in 158 of 184, missed measured ordered moments by 0.3 μB on average, and gave an order to 10 of 11 that really have none. Its competing phases and elements may have used any of our builds. Put on one zero, their energies agreed within 0.13 meV per atom in nine of ten, but about one magnetic run in fifty ended in another state."}, "notes": ["The moments are spins alone, and a site's is that within a sphere whose radius is about 0.4 of its atom's shortest bond.", "A label such as Co1 counts that element's sites, in the structure's order.", "r²SCAN binds monovalent Cu in oxides too weakly against divalent Cu and the metal, by about 0.1 eV for each Cu atom in our test against measurement. So it makes Cu₂O unstable against CuO and Cu, though the real one is stable."], "caution": "Some of these results are doubtful; see the notes after them.", "values": {"magnetic_order": "ferrimagnetic", "kind_of_order_is_decided_in_this_method": false, "net_moment_μB_per_formula_unit": 3.0, "magnetisation_T": 0.083, "site_moments_μB": {"Cu": -1.06, "Co1": 3.03, "Co2": -3.04, "Fe1": -3.95, "Fe2": 3.95, "Fe3": 3.96, "O1": -0.09, "O2": -0.04, "O3": 0.06, "O5": -0.08, "O6": 0.08, "O8": 0.03}, "list_of_orders": [{"order": "Cu and Co opposed to Fe (spins opposed in none of the Co1–Cu pairs at 2.91 Å, all of the Co1–Fe1 pairs at 2.95 Å, all of the Co2–Fe3 pairs at 2.96 Å and all of the Co2–Fe2 pairs at 2.96 Å)", "energy_meV_per_magnetic_atom": -19.8}, {"order": "spins opposed in none of the Co1–Cu pairs at 2.91 Å, none of the Co1–Fe1 pairs at 2.95 Å, all of the Co2–Fe3 pairs at 2.96 Å and all of the Co2–Fe2 pairs at 2.96 Å", "energy_meV_per_magnetic_atom": -19.3}, {"order": "spins opposed in none of the Co1–Cu pairs at 2.91 Å, all of the Co1–Fe1 pairs at 2.95 Å, none of the Co2–Fe3 pairs at 2.96 Å and all of the Co2–Fe2 pairs at 2.96 Å", "energy_meV_per_magnetic_atom": -18.0}, {"order": "the ground state's order (spins opposed in all of the Co1–Cu pairs at 2.91 Å, all of the Co1–Fe1 pairs at 2.95 Å, all of the Co2–Fe3 pairs at 2.96 Å and all of the Co2–Fe2 pairs at 2.96 Å)", "energy_meV_per_magnetic_atom": -11.3}, {"order": "Co and Fe opposed to Cu (spins opposed in all of the Co1–Cu pairs at 2.91 Å, none of the Co1–Fe1 pairs at 2.95 Å, none of the Co2–Fe3 pairs at 2.96 Å and none of the Co2–Fe2 pairs at 2.96 Å)", "energy_meV_per_magnetic_atom": -9.0}, {"order": "Co opposed to Cu and Fe (spins opposed in all of the Co1–Cu pairs at 2.91 Å, all of the Co1–Fe1 pairs at 2.95 Å, all of the Co2–Fe3 pairs at 2.96 Å and all of the Co2–Fe2 pairs at 2.96 Å)", "energy_meV_per_magnetic_atom": -4.6}, {"order": "parallel spins", "energy_meV_per_magnetic_atom": 0}]}, "structure": {"cell": {"a": 8.546, "c": 19.981}, "sites": [["Cu", "3a", 0, 0, 0.0019], ["Co", "3a", 0, 0, 0.1453], ["Co", "3a", 0, 0, 0.6448], ["Fe", "3a", 0, 0, 0.29], ["Fe", "3a", 0, 0, 0.4993], ["Fe", "3a", 0, 0, 0.7907], ["P", "9b", 0.0348, 0.6676, 0.0608], ["P", "9b", 0.0383, 0.3704, 0.5632], ["O", "9b", 0.0053, 0.2037, 0.9603], ["O", "9b", 0.0066, 0.1752, 0.5736], ["O", "9b", 0.0094, 0.8053, 0.4567], ["O", "9b", 0.0117, 0.8355, 0.0731], ["O", "9b", 0.1395, 0.6782, 0.9986], ["O", "9b", 0.1456, 0.4614, 0.501], ["O", "9b", 0.1652, 0.6747, 0.3832], ["O", "9b", 0.1677, 0.4856, 0.8835]], "relaxed_in": "r²SCAN+U (U = 2.3 eV on Co and 2.5 eV on Fe)", "starting_structure": "a calculated one from the Materials Project"}, "ground_state": {"method": "r²SCAN+U", "program": "dft", "energy_above_hull_meV_per_atom": 84}, "notes_on_the_results": {"notes": ["By their coarse meshes of k-points, the list's energies can be several meV off.", "Spins are opposed in all of the Co1–Cu pairs at 2.86 Å and in all of the Co1–Fe1 pairs at 2.89 Å.", "This is the lowest state found from 48 collinear starts. The list's distances and energies, per Cu or Co or Fe atom, are from rougher runs with fewer k-points, on the structure relaxed from parallel spins. With the two compared states relaxed and with the full k-points, this state lies 36 meV per Cu or Co or Fe atom below parallel spins. The order that is lowest in the list has no final run to set against this one, so the pattern of the opposed spins is in doubt. The list leaves out further states, from −13.2 up.", "This order ends lower than in the list, after a relaxation that strains the crystal by up to 2.2% and shifts atoms by up to 0.08 Å.", "The electrons with a U may settle in several states, and this is the lowest that a search found in this cell. A run that starts from free atoms' orbitals, with high parallel spins, ends instead in another insulating state. That lies 13 meV per atom above the lowest state that a search of the orbitals finds, with both on a starting guess that a learned potential had relaxed and DFT hadn't.", "The crystal has moments on Cu, which has no U, and in our tests on such compounds the gap in r²SCAN+U was typically a third of HSE06's."]}}